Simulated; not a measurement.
{"formula": "HfTaCr4", "space_group": "F-43m", "property": "surface energy and work function", "of": {"face": "(1 1 1)", "terminations": ["3 Cr, with Ta at 1.51 Å beneath it as cut", "Hf, with Cr at 0.51 Å beneath it as cut"]}, "method": {"name": "r²SCAN on a slab", "program": "dft", "known_error": "In our r²SCAN tests, work functions were 0.2 eV too low on average and up to 0.7 (37 faces of 16 crystals), and five elements' mean surface energies within 21% of measurement; compounds' are untested."}, "notes": ["The slab has no spin, so any moment that Cr would take up at the face is left out.", "The surface stress is rough: in our test on one face of a metal, it went from 0.8 to 1.9 N/m with the mesh and the thickness.", "The cut breaks 28.5 Hf–Cr (2.89 Å), 14.3 Cr–Cr (2.47 Å), 14.3 Ta–Cr (2.89 Å) and 4.8 Hf–Ta (3.02 Å) bonds per nm², for the two new faces together.", "The slab's two sides differ, so its energy and stress are their means, and any pair of numbers is in the order of the terminations.", "The slab is bare and stoichiometric. A learned potential (PET-OMat) chose its cut and starting positions, from which r²SCAN relaxed it, with its middle held. A reconstruction may have been missed, and no other thickness was tried.", "The values leave out spin–orbit coupling.", "The remaining notes are on the crystal's structure and ground state.", "r²SCAN puts the magnetic metals Cr, Fe and Co too low in energy beside many of their compounds, so one that has been made can seem unstable, most of all where that element is among its competing phases."], "structure": {"cell": {"a": 6.97}, "sites": [["Hf", "4a", 0, 0, 0], ["Ta", "4c", 0.25, 0.25, 0.25], ["Cr", "16e", 0.6248, 0.6248, 0.6248]], "relaxed_in": "r²SCAN", "starting_structure": "a calculated one, made by putting other elements into a structure from the Materials Project or the Crystallography Open Database and relaxing it with the learned potential PET-OMat", "slab": {"atoms": 24, "thickness_A": 16.1, "surface_cell": {"a": 4.93, "b": 4.93, "gamma": 120.0}}}, "values": {"mean_surface_energy_J_per_m2": 3.43, "work_function_eV": [4.99, 3.45], "mean_tensile_surface_stress_averaged_over_directions_N_per_m": 2.8, "outer_atoms_move_out_from_slab_middle_A": [{"Cr": -0.09}, {"Hf": -0.06}]}, "ground_state": {"method": "r²SCAN", "program": "dft", "energy_above_hull_meV_per_atom": 66, "magnetic_order": "none"}, "notes_on_the_results": {"notes": ["Another cut of this face gives 3.59 J/m², as the mean of its two sides."]}, "run_times": {"this_property": ["The learned potential PET-OMat, first guess at the structure, which DFT may not use (6 atoms): 9 s on 4 vCPUs (AMD EPYC).", "The learned potential PET-OMat, screening and relaxations of candidate slabs, 3 runs (at most 112 atoms): from 45 s (1 face) to 2.5 min (7 faces) on 16 vCPUs, summing to 4.3 min.", "r²SCAN relaxation in a fixed cell, 7 runs (cell with vacuum): from 21 s (24 atoms, 64 k-points, 6 steps) to 6.2 min (48 atoms, 32 k-points, 11 steps) on 16 vCPUs, summing to 18 min.", "r²SCAN single point, 10 runs: from 17 s (24 atoms, 121 k-points, cell with vacuum) to 4.6 min (48 atoms, 66 k-points, cell with vacuum) on 16 vCPUs, summing to 19 min.", "r²SCAN single point, 3 runs (6 atoms): from 68 s (2,057 k-points) to 87 s (2,376 k-points) on 4 vCPUs, summing to 3.8 min.", "Together these used 11 vCPU-hours.", "These runs were for 7 cuts of its faces together."]}}